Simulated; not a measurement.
{"formula": "Ta5Si3", "space_group": "I4/mcm", "property": "a calculation that gave no result", "of": "relaxed structure and ground state", "method": {"name": "LAK", "program": "VASP 6.6.1", "in_general": "The crystal is relaxed with density functional theory in VASP, a plane-wave PAW code, using LAK, a meta-GGA functional, with spin. DFT starts from a learned potential's guess (PET-MAD or PET-OMat) where that lies near the starting structure, and from the starting structure too where the guess goes far. A few collinear magnetic orders are tried wherever a moment survives, and the relaxation keeps the starting symmetry unless such an order lowers it. All this is at 0 K, for perfectly ordered crystals, without zero-point energy, spin–orbit coupling, a Hubbard U or long-range dispersion forces. VASP gives the energies, forces and stresses, and our own optimiser moves the atoms and the cell, with the stress corrected for the finite cutoff."}, "notes": ["Its times may leave out other runs that it had begun."], "structure": {"relaxed_in": null, "starting_structure": "a measured one from the Crystallography Open Database", "before_relaxation": {"space_group": "I4/mcm", "cell": {"a": 6.517, "c": 11.873}, "sites": [["Ta", "4c", 0, 0, 0], ["Ta", "16l", 0.166, 0.666, 0.15], ["Si", "4a", 0, 0, 0.25], ["Si", "8h", 0.375, 0.875, 0]]}}, "notes_on_the_results": {"notes": ["The electrons did not reach self-consistency."]}, "run_times": {"this_calculation": ["VASP, LAK single point, with its SCF unconverged, 2 runs (16 atoms, 16 k-points, spin-polarised, light settings): 10 to 11 min each on 4 vCPUs (AMD EPYC).", "VASP, check of an input that wasn't run, unfinished: 2 s on 4 vCPUs (AMD EPYC).", "Together these used 87 vCPU-minutes."]}}